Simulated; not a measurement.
{"material": "R-3m MoB₂(10-14) on P6₃/mmc Be(0001)", "family": "joints between two conductors", "design": {"substrate": "Be", "film": "MoB2", "fit": 1}, "method": "One abrupt interface between two stoichiometric slabs in vacuum, at 0 K, with the film strained to the substrate. Indices are on the axes of each space group's standard setting. Each crystal was relaxed beforehand in r²SCAN+rVV10 in VASP. The learned potential PET-MAD ranked its faces and endings, and with D3 chose the arrangement, and but for magnetic metals and some other magnets set the film's thinning and inner displacements and each slab's far face, which DFT holds as they are. r²SCAN+rVV10 in our DFT code (PAW, 480 eV, dipole correction) relaxed up to 6 Å on each side of the interface, and the same atoms of each slab alone, for up to three pairs of endings. The values are those of the pair with the highest work of separation less the cost of its two cuts, which is the potential's less what the bare slabs gain in DFT.", "check_against_measurements": {"summary": "The works were compared with published values for 30 pairs. The 6 pairs of solid elements, whose values rest on estimated surface energies, were 0.27 J/m² off (root mean square), but the 24 of a metal on a carbide, nitride or boride, mostly measured as liquid drops and then raised by 28% (the median by which the solid metals' calculated surface energies exceed their liquids' measured surface tensions), were 1.3 J/m² too high on average, and their differences hardly beat predicting none (1.15 against 1.26 J/m²). The work functions of 41 faces, nearly all of elements, were 0.31 eV off, and 0.11 eV too low on average. Works between other compounds, and the distance, are unchecked. About a fifth of the library was added after this comparison: most of its magnets, ordered alloys and semimetals, every crystal of over 24 atoms, and those with Pr, Nd or a noble gas.", "properties": {"work of separation": {"bar": "missed, with an error in a change of 1.18 J/m², against a bar of 0.45 and 1.44 for predicting no change", "least_change_taken_as_resolved": "1.45 J/m²"}, "contact potential": {"bar": "missed, with an error in a change of 0.41 eV, against a bar of 0.30 and 0.82 for predicting no change", "least_change_taken_as_resolved": "0.45 eV"}}}, "warnings": ["Nothing tests how far the two crystals would react in time, or whether this interface could be grown. Other faces, endings or oxygen contents can give very different values."], "substrate": {"formula": "Be", "space_group": "P6_3/mmc", "lattice_lengths_A": [2.261, 2.261, 3.574], "face": "(0001)", "cells_in_the_ending": 1, "outer_planes_before_relaxing": "Be, Be at 1.8 Å", "bare_work_function_eV": 5.48}, "film": {"formula": "MoB2", "space_group": "R-3m", "lattice_lengths_A": [3.009, 3.009, 20.905], "face": "(10-14)", "cells_in_the_ending": 1, "outer_planes_before_relaxing": "MoB₂, MoB₂ at 1.0 Å, MoB₂ at 2.4 Å", "on_the_relaxed_bare_face": "each element's outermost atom lies at a depth of 0.0 Å for B and 0.1 Å for Mo", "note": "The lattice lengths are the unstrained crystal's, and the bare levels the strained film's.", "bare_work_function_eV": 4.82}, "fit": "3 cells of MoB₂(10-14) on 16 of Be(0001), with [20-2-1] along [1-100], in 70.9 Å² and 186 atoms; the film is strained by +0.6% and +0.2% in the plane and +0.0% along its normal", "values": {"work_of_separation_J_per_m2": 3.26, "shortest_distance_across_A": 1.94, "contact_potential_eV": -0.66}, "standard_errors": {}, "definitions": {"work_of_separation_J_per_m2": "The energy to part the interface into two relaxed slabs, with the film still strained.", "shortest_distance_across_A": "The shortest distance between an atom of the substrate and one of the film.", "contact_potential_eV": "The film's work function less the substrate's, on the bare faces that join."}, "search": ["the learned potential PET-MAD, with D3's dispersion, relaxed 32 placings, and has a work of separation of 3.52 J/m² for this one", "Be ends, before relaxing and in one cell of its face, in Be, Be at 1.8 Å", "MoB₂ ends, before relaxing and in one cell of its face, in MoB₂, MoB₂ at 1.0 Å, MoB₂ at 2.4 Å"], "other_endings": [], "bonding": "shortest distance across 1.94 Å (B–Be, the film's atom first); contacts within 1.17 times their covalent radii and 0.7 Å of both atoms' shortest: B–Be 19.8 per nm² at 1.94–2.09 Å, Mo–Be 24.0 per nm² at 2.30–2.76 Å", "structure": {"cell_A": [[0.0, 7.834, 0.0], [-9.046, 0.0, 0.0], [0.0, 0.0, 34.56]], "symbols": "Be Be Be Be Be Be Be Be Be Be Be Be Be Be Be Be Be Be Be Be Be Be Be Be Be Be Be Be Be Be Be Be Be Be Be Be Be Be Be Be Be Be Be Be Be Be Be Be Be Be Be Be Be Be Be Be Be Be Be Be Be Be Be Be Be Be Be Be Be Be Be Be Be Be Be Be Be Be Be Be Be Be Be Be Be Be Be Be Be Be Be Be Be Be Be Be B Mo B B Mo B B Mo B B Mo B B Mo B B Mo B B Mo B B Mo B B Mo B B Mo B B Mo B B Mo B B Mo B B Mo B B Mo B B Mo B B Mo B B Mo B B Mo B B Mo B B Mo B B Mo B B Mo B B Mo B B Mo B B Mo B B Mo B B Mo B B Mo B B Mo B", "substrate_atoms": 96, "positions_from_the_learned_potential_A": [[-6.79, 1.31, 6.88], [-5.65, 0.66, 8.71], [-6.78, 1.31, 10.5], [-5.65, 0.65, 12.26], [-6.77, 1.31, 14.03], [-5.65, 0.72, 15.88], [-7.92, 3.26, 6.88], [-6.78, 2.61, 8.71], [-7.91, 3.27, 10.5], [-6.79, 2.61, 12.26], [-7.93, 3.29, 14.03], [-6.71, 2.74, 15.7], [-4.52, 1.31, 6.88], [-3.39, 0.66, 8.71], [-4.52, 1.31, 10.5], [-3.4, 0.64, 12.26], [-4.53, 1.31, 14.02], [-3.32, 0.6, 15.74], [-5.65, 3.26, 6.88], [-4.52, 2.61, 8.71], [-5.65, 3.27, 10.5], [-4.52, 2.61, 12.25], [-5.65, 3.29, 13.97], [-4.59, 2.74, 15.7], [-6.79, 5.22, 6.88], [-5.65, 4.57, 8.71], [-6.78, 5.22, 10.5], [-5.65, 4.58, 12.27], [-6.8, 5.24, 14.15], [-5.65, 4.65, 15.89], [-7.92, 7.18, 6.88], [-6.78, 6.53, 8.71], [-7.91, 7.18, 10.5], [-6.77, 6.53, 12.32], [-7.9, 7.16, 14.06], [-6.86, 6.58, 16.32], [-2.26, 1.31, 6.88], [-1.13, 0.66, 8.71], [-2.26, 1.31, 10.5], [-1.13, 0.64, 12.25], [-2.27, 1.3, 13.99], [-1.14, 0.57, 15.68], [-3.39, 3.26, 6.88], [-2.26, 2.61, 8.71], [-3.39, 3.27, 10.5], [-2.26, 2.61, 12.26], [-3.37, 3.29, 14.03], [-2.38, 2.53, 15.8], [-4.52, 5.22, 6.88], [-3.39, 4.57, 8.71], [-4.52, 5.22, 10.5], [-3.4, 4.58, 12.29], [-4.5, 5.24, 14.15], [-3.3, 4.58, 15.92], [-5.65, 7.18, 6.88], [-4.52, 6.53, 8.71], [-5.65, 7.18, 10.5], [-4.53, 6.53, 12.32], [-5.65, 7.18, 14.13], [-4.45, 6.57, 16.31], [-0.0, 1.31, 6.88], [-7.91, 0.66, 8.71], [-9.04, 1.31, 10.5], [-7.9, 0.64, 12.26], [-9.04, 1.29, 13.99], [-8.0, 0.6, 15.74], [-1.13, 3.26, 6.88], [-9.05, 2.61, 8.71], [-1.13, 3.27, 10.5], [-0.0, 2.61, 12.26], [-1.13, 3.28, 14.07], [-8.92, 2.53, 15.8], [-2.26, 5.22, 6.88], [-1.13, 4.57, 8.71], [-2.26, 5.22, 10.5], [-1.13, 4.58, 12.32], [-2.25, 5.22, 14.07], [-1.13, 4.49, 16.36], [-3.39, 7.18, 6.88], [-2.26, 6.53, 8.71], [-3.39, 7.18, 10.5], [-2.26, 6.53, 12.27], [-3.4, 7.16, 14.06], [-2.26, 6.48, 15.86], [-0.0, 5.22, 6.88], [-7.91, 4.57, 8.71], [-9.04, 5.22, 10.5], [-7.9, 4.58, 12.29], [-0.01, 5.22, 14.07], [-8.0, 4.58, 15.92], [-1.13, 7.18, 6.88], [-9.05, 6.53, 8.71], [-1.13, 7.18, 10.5], [-9.04, 6.53, 12.27], [-1.13, 7.15, 14.06], [-9.04, 6.49, 15.86], [-7.16, 4.04, 27.51], [-8.66, 2.33, 27.59], [-7.15, 0.61, 27.68], [-8.66, 0.1, 27.12], [-1.12, 6.24, 26.74], [-8.66, 4.48, 26.87], [-8.66, 3.05, 25.46], [-7.15, 1.25, 25.4], [-8.66, 7.27, 25.37], [-1.13, 6.91, 24.57], [-8.66, 5.07, 24.48], [-1.12, 3.26, 24.41], [-7.15, 1.89, 23.15], [-8.66, 0.07, 23.08], [-7.15, 6.06, 23.03], [-8.66, 5.72, 22.22], [-1.12, 3.89, 22.17], [-8.66, 2.07, 22.11], [-8.66, 0.71, 20.86], [-7.15, 6.71, 20.76], [-8.66, 4.9, 20.67], [-1.12, 4.57, 19.88], [-8.66, 2.72, 19.88], [-1.12, 0.89, 19.83], [-7.15, 7.37, 18.54], [-8.66, 5.57, 18.35], [-7.14, 3.76, 18.29], [-8.67, 3.4, 17.51], [-1.12, 1.65, 17.74], [-8.66, 7.66, 17.49], [-1.13, 4.04, 27.51], [-2.63, 2.33, 27.59], [-1.12, 0.61, 27.68], [-2.63, 0.1, 27.12], [-4.14, 6.24, 26.74], [-2.63, 4.48, 26.87], [-2.63, 3.05, 25.46], [-1.12, 1.25, 25.4], [-2.63, 7.27, 25.37], [-4.14, 6.91, 24.57], [-2.63, 5.07, 24.48], [-4.14, 3.26, 24.41], [-1.12, 1.89, 23.15], [-2.63, 0.07, 23.08], [-1.12, 6.06, 23.03], [-2.63, 5.72, 22.23], [-4.14, 3.89, 22.17], [-2.63, 2.07, 22.11], [-2.63, 0.71, 20.86], [-1.12, 6.72, 20.76], [-2.63, 4.9, 20.67], [-4.14, 4.54, 19.86], [-2.63, 2.72, 19.88], [-4.14, 0.89, 19.84], [-1.13, 7.41, 18.49], [-2.63, 5.57, 18.35], [-1.12, 3.78, 18.36], [-2.62, 3.4, 17.51], [-4.13, 1.59, 17.73], [-2.64, 7.66, 17.48], [-4.14, 4.04, 27.51], [-5.65, 2.33, 27.59], [-4.14, 0.61, 27.68], [-5.65, 0.1, 27.12], [-7.15, 6.24, 26.74], [-5.65, 4.48, 26.87], [-5.65, 3.05, 25.46], [-4.14, 1.25, 25.4], [-5.65, 7.27, 25.37], [-7.16, 6.91, 24.57], [-5.65, 5.07, 24.48], [-7.16, 3.26, 24.41], [-4.14, 1.89, 23.15], [-5.65, 0.07, 23.08], [-4.14, 6.06, 23.03], [-5.65, 5.71, 22.23], [-7.15, 3.89, 22.16], [-5.65, 2.07, 22.1], [-5.65, 0.7, 20.86], [-4.14, 6.71, 20.76], [-5.65, 4.88, 20.67], [-7.16, 4.54, 19.86], [-5.65, 2.7, 19.87], [-7.16, 0.89, 19.84], [-4.14, 7.37, 18.54], [-5.65, 5.55, 18.41], [-4.15, 3.76, 18.29], [-5.65, 3.35, 17.38], [-7.16, 1.59, 17.73], [-5.65, 7.65, 17.6]], "relaxed_positions_A": [[-6.79, 1.31, 6.88], [-5.65, 0.66, 8.71], [-6.78, 1.31, 10.5], [-5.65, 0.66, 12.29], [-6.78, 1.32, 14.06], [-5.65, 0.71, 15.91], [-7.92, 3.26, 6.88], [-6.78, 2.61, 8.71], [-7.91, 3.27, 10.5], [-6.78, 2.61, 12.27], [-7.93, 3.29, 14.05], [-6.71, 2.74, 15.74], [-4.52, 1.31, 6.88], [-3.39, 0.66, 8.71], [-4.52, 1.31, 10.5], [-3.4, 0.65, 12.27], [-4.52, 1.32, 14.05], [-3.29, 0.61, 15.79], [-5.65, 3.26, 6.88], [-4.52, 2.61, 8.71], [-5.65, 3.27, 10.5], [-4.52, 2.61, 12.27], [-5.65, 3.3, 14.0], [-4.59, 2.73, 15.74], [-6.79, 5.22, 6.88], [-5.65, 4.57, 8.71], [-6.78, 5.22, 10.5], [-5.65, 4.59, 12.29], [-6.8, 5.24, 14.19], [-5.65, 4.64, 15.93], [-7.92, 7.18, 6.88], [-6.78, 6.53, 8.71], [-7.91, 7.18, 10.5], [-6.78, 6.54, 12.34], [-7.9, 7.17, 14.1], [-6.82, 6.59, 16.28], [-2.26, 1.31, 6.88], [-1.13, 0.66, 8.71], [-2.26, 1.31, 10.5], [-1.13, 0.64, 12.26], [-2.26, 1.3, 14.02], [-1.13, 0.55, 15.72], [-3.39, 3.26, 6.88], [-2.26, 2.61, 8.71], [-3.39, 3.27, 10.5], [-2.26, 2.62, 12.27], [-3.38, 3.29, 14.05], [-2.38, 2.55, 15.82], [-4.52, 5.22, 6.88], [-3.39, 4.57, 8.71], [-4.52, 5.22, 10.5], [-3.39, 4.59, 12.31], [-4.5, 5.24, 14.19], [-3.32, 4.58, 15.97], [-5.65, 7.18, 6.88], [-4.52, 6.53, 8.71], [-5.65, 7.18, 10.5], [-4.53, 6.54, 12.34], [-5.65, 7.17, 14.16], [-4.49, 6.58, 16.26], [-0.0, 1.31, 6.88], [-7.91, 0.66, 8.71], [-9.04, 1.31, 10.5], [-7.9, 0.65, 12.27], [-9.04, 1.3, 14.02], [-8.01, 0.61, 15.79], [-1.13, 3.26, 6.88], [-9.05, 2.61, 8.71], [-1.13, 3.27, 10.5], [0.0, 2.62, 12.27], [-1.13, 3.27, 14.1], [-8.92, 2.55, 15.82], [-2.26, 5.22, 6.88], [-1.13, 4.57, 8.71], [-2.26, 5.22, 10.5], [-1.13, 4.58, 12.34], [-2.25, 5.22, 14.12], [-1.13, 4.48, 16.37], [-3.39, 7.18, 6.88], [-2.26, 6.53, 8.71], [-3.39, 7.18, 10.5], [-2.27, 6.53, 12.29], [-3.4, 7.16, 14.1], [-2.26, 6.48, 15.91], [-0.0, 5.22, 6.88], [-7.91, 4.57, 8.71], [-9.04, 5.22, 10.5], [-7.91, 4.59, 12.31], [-0.0, 5.22, 14.12], [-7.98, 4.58, 15.97], [-1.13, 7.18, 6.88], [-9.05, 6.53, 8.71], [-1.13, 7.18, 10.5], [-9.03, 6.53, 12.29], [-1.13, 7.15, 14.09], [-9.04, 6.48, 15.91], [-7.15, 4.04, 27.57], [-8.66, 2.33, 27.64], [-7.15, 0.61, 27.74], [-8.66, 0.1, 27.17], [-1.12, 6.24, 26.79], [-8.66, 4.48, 26.93], [-8.66, 3.05, 25.52], [-7.15, 1.25, 25.46], [-8.66, 7.27, 25.43], [-1.12, 6.91, 24.63], [-8.66, 5.07, 24.53], [-1.12, 3.26, 24.47], [-7.15, 1.89, 23.21], [-8.66, 0.07, 23.14], [-7.15, 6.06, 23.08], [-8.66, 5.72, 22.28], [-1.12, 3.88, 22.21], [-8.66, 2.06, 22.16], [-8.66, 0.73, 20.9], [-7.16, 6.71, 20.81], [-8.66, 4.9, 20.73], [-1.12, 4.57, 19.93], [-8.66, 2.73, 19.92], [-1.12, 0.9, 19.87], [-7.16, 7.39, 18.58], [-8.66, 5.56, 18.41], [-7.14, 3.76, 18.35], [-8.67, 3.42, 17.53], [-1.12, 1.65, 17.75], [-8.64, 7.65, 17.53], [-1.12, 4.04, 27.57], [-2.63, 2.33, 27.64], [-1.12, 0.61, 27.74], [-2.63, 0.1, 27.17], [-4.14, 6.24, 26.79], [-2.63, 4.48, 26.93], [-2.63, 3.05, 25.52], [-1.12, 1.25, 25.46], [-2.63, 7.27, 25.43], [-4.14, 6.91, 24.63], [-2.63, 5.07, 24.53], [-4.14, 3.26, 24.47], [-1.12, 1.89, 23.21], [-2.63, 0.07, 23.14], [-1.12, 6.06, 23.08], [-2.63, 5.72, 22.28], [-4.14, 3.89, 22.22], [-2.63, 2.06, 22.16], [-2.63, 0.73, 20.9], [-1.12, 6.73, 20.81], [-2.63, 4.9, 20.73], [-4.14, 4.54, 19.92], [-2.63, 2.73, 19.92], [-4.13, 0.89, 19.89], [-1.12, 7.43, 18.54], [-2.63, 5.56, 18.41], [-1.12, 3.77, 18.41], [-2.62, 3.42, 17.53], [-4.14, 1.59, 17.77], [-2.64, 7.66, 17.52], [-4.14, 4.04, 27.57], [-5.64, 2.33, 27.64], [-4.14, 0.61, 27.74], [-5.64, 0.1, 27.17], [-7.15, 6.24, 26.79], [-5.65, 4.48, 26.93], [-5.65, 3.05, 25.52], [-4.14, 1.25, 25.46], [-5.65, 7.27, 25.43], [-7.15, 6.91, 24.63], [-5.64, 5.07, 24.53], [-7.15, 3.26, 24.47], [-4.14, 1.89, 23.21], [-5.64, 0.07, 23.14], [-4.14, 6.06, 23.08], [-5.64, 5.72, 22.28], [-7.15, 3.89, 22.22], [-5.64, 2.06, 22.15], [-5.64, 0.72, 20.9], [-4.13, 6.71, 20.81], [-5.64, 4.89, 20.73], [-7.15, 4.54, 19.92], [-5.64, 2.71, 19.9], [-7.16, 0.89, 19.89], [-4.12, 7.39, 18.58], [-5.64, 5.55, 18.45], [-4.15, 3.76, 18.35], [-5.64, 3.36, 17.42], [-7.15, 1.59, 17.77], [-5.64, 7.65, 17.64]], "largest_force_eV_per_A": 0.021}, "run_times": ["structure search with the learned potential PET-MAD and D3 (186 atoms): 272 s on 16 vCPUs (Intel Xeon).", "r²SCAN+rVV10 relaxation of a slab in our DFT code, 3 runs (90 to 186 atoms): 31 to 117 s each on 16 vCPUs (AMD EPYC).", "r²SCAN+rVV10 single point of a slab in our DFT code, 3 runs (90 to 186 atoms): 28 to 148 s each on 16 vCPUs (AMD EPYC, Intel Xeon)."]}